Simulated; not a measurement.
{"formula": "C8H8Br4", "space_group": "P2_1/c", "property": "electric field gradients and quadrupole couplings", "method": {"name": "r²SCAN+rVV10", "program": "dft", "known_error": "In our tests on 74 crystals, 83 quadrupole couplings of various elements lay typically 10% from the measured ones, and within 25% four times in five, though small ones can be far off."}, "notes": ["The gradients are for atoms at rest. Vzz is the tensor's principal value of largest size. A coupling is the size of eQVzz/h, for the isotope's tabulated quadrupole moment Q (Stone, IAEA, INDC(NDS)-0833, 2021). A site's number counts its element's sites in the structure's order.", "Our tests had no ²H. Where water or a CH₃, NH₃ or NH₄ group turns, a measured coupling is an average, and can be far smaller.", "The remaining notes are on the crystal's structure and ground state.", "In a crystal of molecules, the gap in r²SCAN+rVV10 was typically 35 to 45% narrower than by G₀W₀ in our tests."], "caution": "Some of these results are doubtful; see the notes after them.", "structure": {"cell": {"a": 6.513, "b": 12.261, "c": 8.141, "beta": 127.42}, "sites": [["C", "4e", 0.0653, 0.1077, 0.4648], ["C", "4e", 0.2103, 0.5752, 0.1397], ["C", "4e", 0.2423, 0.0088, 0.523], ["C", "4e", 0.4089, 0.6193, 0.3173], ["H", "4e", 0.0839, 0.1633, 0.3702], ["H", "4e", 0.1326, 0.1515, 0.607], ["H", "4e", 0.1915, 0.5289, 0.8805], ["H", "4e", 0.4414, 0.037, 0.6111], ["Br", "4e", 0.2389, 0.0879, 0.0587], ["Br", "4e", 0.3727, 0.7228, 0.4713]], "relaxed_in": "r²SCAN+rVV10", "starting_structure": "a measured one from the Crystallography Open Database"}, "values": {"sites": {"C1": {"Vzz_1e21_V_per_m2": -1.12, "asymmetry": 0.8}, "C2": {"Vzz_1e21_V_per_m2": 2.45, "asymmetry": 0.02}, "C3": {"Vzz_1e21_V_per_m2": -1.03, "asymmetry": 0.84}, "C4": {"Vzz_1e21_V_per_m2": 3.89, "asymmetry": 0.26}, "H1": {"Vzz_1e21_V_per_m2": 2.74, "asymmetry": 0.04, "isotope": "2H", "quadrupole_coupling_size_MHz": 0.19, "highest_NQR_line_MHz": 0.144}, "H2": {"Vzz_1e21_V_per_m2": 2.65, "asymmetry": 0.02, "isotope": "2H", "quadrupole_coupling_size_MHz": 0.183, "highest_NQR_line_MHz": 0.138}, "H3": {"Vzz_1e21_V_per_m2": 2.69, "asymmetry": 0.02, "isotope": "2H", "quadrupole_coupling_size_MHz": 0.186, "highest_NQR_line_MHz": 0.14}, "H4": {"Vzz_1e21_V_per_m2": 2.77, "asymmetry": 0.03, "isotope": "2H", "quadrupole_coupling_size_MHz": 0.191, "highest_NQR_line_MHz": 0.145}, "Br1": {"Vzz_1e21_V_per_m2": 78.0, "asymmetry": 0.06, "Vzz_axis": "towards a neighbouring C", "isotope": "79Br", "quadrupole_coupling_size_MHz": 582, "highest_NQR_line_MHz": 291}, "Br2": {"Vzz_1e21_V_per_m2": 78.3, "asymmetry": 0.1, "Vzz_axis": "towards a neighbouring C", "isotope": "79Br", "quadrupole_coupling_size_MHz": 584, "highest_NQR_line_MHz": 293}}}, "ground_state": {"method": "r²SCAN+rVV10", "program": "dft", "energy_above_hull_meV_per_atom": 183, "magnetic_order": "none"}, "notes_on_the_results": {"notes": ["By Löwdin's projections, Br1's p orbital along the axis of Vzz holds 1.18 electrons, and the two across it 1.94 each on average; Br2's p orbital along the axis of Vzz holds 1.17 electrons, and the two across it 1.94 each on average. These counts move charge from anions to cations, so they compare only between sites with like neighbours, and to about 0.03 electron. In our tests such counts followed large changes of a gradient, but not always those of about 10%.", "Where the asymmetry is near 1, Vzz's sign and axis say little."]}, "run_times": {"this_property": ["r²SCAN+rVV10 single point with electric field gradients (40 atoms, 80 k-points): 12 s on 16 vCPUs (AMD EPYC).", "r²SCAN+rVV10 single point (40 atoms, 80 k-points): 19 s on 16 vCPUs (AMD EPYC).", "Together these used 8.3 vCPU-minutes."]}}